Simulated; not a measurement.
{"formula": "Ru3Si", "space_group": "P4/mmm", "property": "Mössbauer parameters", "of": {"nucleus": "99Ru"}, "method": {"name": "r²SCAN", "program": "dft", "known_error": "In our tests its isomer shifts missed 11 measured ones by 0.06 mm/s on average, of a range of 1.9."}, "notes": ["The parameters are for atoms at rest. Velocities are for the γ ray of 89.4 keV. The coupling is eQVzz, for the excited level's tabulated quadrupole moment Q of +231 mb (Stone, IAEA, INDC(NDS)-0833, 2021). A site's number counts its element's sites in the structure's order.", "The isomer shift is against Ru metal, from the density at the nucleus by a straight line that is fitted to the measured shifts of 11 sites. Four of those are complex ions, which we calculated in salts of our own choice. We haven't compared this nucleus's calculated couplings with measured ones."], "values": {"sites": {"Ru1": {"isomer_shift_mm_per_s": -0.12, "quadrupole_coupling_mm_per_s": -0.36, "Vzz_1e21_V_per_m2": -4.66, "asymmetry": 0, "Vzz_axis": "along c"}, "Ru2": {"isomer_shift_mm_per_s": -0.21, "quadrupole_coupling_mm_per_s": 0.28, "Vzz_1e21_V_per_m2": 3.62, "asymmetry": 0, "Vzz_axis": "along c"}}, "mean_isomer_shift_mm_per_s": -0.18}, "structure": {"cell": {"a": 2.808, "c": 6.59}, "sites": [["Ru", "1a", 0, 0, 0], ["Ru", "2h", 0.5, 0.5, 0.28], ["Si", "1b", 0, 0, 0.5]], "relaxed_in": "r²SCAN", "starting_structure": "a calculated one from the Alexandria database"}, "ground_state": {"method": "r²SCAN", "program": "dft", "energy_above_hull_meV_per_atom": 76, "magnetic_order": "none"}, "notes_on_the_results": {"notes": ["By Löwdin's projections, Ru1's d orbitals hold 7.16 electrons, and dxy + dx²−y² − (dxz + dyz)/2 − dz² is −0.18, with z along the axis of Vzz; Ru2's d orbitals hold 7.39 electrons, and dxy + dx²−y² − (dxz + dyz)/2 − dz² is +0.06, with z along the axis of Vzz. These counts move charge from anions to cations, so they compare only between sites with like neighbours, and to about 0.03 electron. A positive imbalance makes Vzz more positive, but uneven p orbitals, which aren't counted, often outweigh it."]}, "run_times": {"this_property": ["r²SCAN single point with electric field gradients (4 atoms, 18,816 k-points): 17 s on 16 vCPUs (AMD EPYC).", "r²SCAN single point with electric field gradients (4 atoms, 7,744 k-points): 23 s on 4 vCPUs (AMD EPYC).", "r²SCAN single point (4 atoms, 4,046 k-points): 14 s on 4 vCPUs (AMD EPYC).", "Together these used 7.0 vCPU-minutes."]}}